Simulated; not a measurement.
{"formula": "K2EuGeSe5", "space_group": "P2_1/c", "property": "relaxed structure and ground state", "method": {"name": "revPBE+D3", "program": "dft", "in_general": "The crystal is relaxed with density functional theory in a plane-wave PAW code, using revPBE+D3, with spin. That is revPBE, a GGA functional, with the D3(BJ) correction for dispersion forces. DFT starts from a learned potential's guess (PET-MAD or PET-OMat) where that lies near the starting structure, and from the starting structure too where the guess goes far. A few collinear magnetic orders are tried wherever a moment survives, and the relaxation keeps the starting symmetry unless such an order lowers it. All this is at 0 K, for perfectly ordered crystals, without zero-point energy, spin–orbit coupling or a Hubbard U."}, "notes": ["Eu's 4f electrons are in the valence. Functionals often place such levels poorly, and we haven't tested revPBE+D3 on them."], "caution": "Some of these results are doubtful; see the notes after them.", "values": {"volume_Å3_per_atom": 27.84, "density_g_per_cm3": 4.62, "formation_energy_eV_per_atom": -1.069, "band_gap_eV": 0.19, "least_direct_gap_eV": 0.19, "magnetic_order": "antiferromagnetic", "net_spin_moment_μB_per_formula_unit": 0.0, "largest_atomic_spin_moment_μB": 6.73}, "structure": {"cell": {"a": 11.76, "b": 9.801, "c": 8.696, "beta": 90.25}, "sites": [["K", "4e", 0.0416, 0.2055, 0.0218], ["K", "4e", 0.1972, 0.5507, 0.8641], ["Eu", "4e", 0.4837, 0.2281, 0.0997], ["Ge", "4e", 0.2533, 0.014, 0.8004], ["Se", "4e", 0.0685, 0.5155, 0.1966], ["Se", "4e", 0.2571, 0.6507, 0.5063], ["Se", "4e", 0.2911, 0.244, 0.8664], ["Se", "4e", 0.4099, 0.5392, 0.132], ["Se", "4e", 0.4235, 0.5631, 0.6764]], "relaxed_in": "revPBE+D3", "starting_structure": "a measured one from the Crystallography Open Database", "before_relaxation": {"space_group": "P2_1/c", "cell": {"a": 11.806, "b": 9.963, "c": 8.946, "beta": 91.19}, "sites": [["K", "4e", 0.0559, 0.1995, 0.0395], ["K", "4e", 0.1978, 0.5559, 0.8743], ["Eu", "4e", 0.4837, 0.2306, 0.1053], ["Ge", "4e", 0.253, 0.0207, 0.7908], ["Se", "4e", 0.0697, 0.5143, 0.1945], ["Se", "4e", 0.2468, 0.6306, 0.5004], ["Se", "4e", 0.2878, 0.2446, 0.8572], ["Se", "4e", 0.4037, 0.5381, 0.1352], ["Se", "4e", 0.4079, 0.566, 0.6589]]}}, "measured": ["Measured at 167 K: a = 11.806 Å, b = 9.963 Å, c = 8.946 Å and β = 91.19° (Evenson and Dorhout, Inorganic Chemistry, 2001; COD 4319633). The relaxed volume is 4.7% smaller. In the measured cell, the relaxed fractional coordinates put every atom within 0.25 Å of its measured place. One Se atom's nearest Se in the measured crystal lies at 2.44 Å, and in the relaxed one those two lie 2.59 Å apart. Either the calculation or the measurement may be at fault, since published coordinates are often much less sure than the cell."], "notes_on_the_results": {"notes": ["Relaxed K₂EuGeSe₅: space group P2_1/c, 36 atoms in the primitive cell, 27.84 Å³ per atom, 4.62 g/cm³", "Neighbours: K1 has 6 Se at 3.26 to 3.58 Å [2 more Se at 4.21 to 4.32 Å]. K2 has 7 Se at 3.13 to 3.41 Å. Eu has 9 Se at 3.02 to 3.29 Å. Ge has 4 Se (2 at 2.37 and 2 at 2.41 Å) [GeSe₄ tetrahedron, angles 102 to 117°]. Se1 has 1 Ge at 2.37 Å and 6 K at 3.23 to 3.58 Å. Se2 has 1 Ge at 2.41 Å, 1 Se at 2.59 Å (Ge–Se–Se 102°), 3 K (1 at 3.25, 1 at 3.34 and 1 at 3.56 Å) and 1 Eu at 3.28 Å. Se3 has 1 Ge at 2.37 Å, 2 Eu at 3.04 and 3.26 Å and 2 K at 3.20 and 3.26 Å. Se4 has 1 Ge at 2.41 Å, 1 Se at 2.76 Å (Ge–Se–Se 96°), 3 Eu (1 at 3.18, 1 at 3.23 and 1 at 3.29 Å) and 1 K at 3.41 Å. Se5 has 2 Se at 2.59 and 2.76 Å, 3 Eu (2 at 3.02 and 1 at 3.10 Å) and 1 K at 3.13 Å. The shortest K–Ge distance is 3.67 Å, K–K 3.82 Å and Eu–Ge 3.99 Å.", "DFT ends in this structure both from the starting structure and from a learned potential's guess.", "Formation energy: −1.069 eV per atom, from bcc K (space group Im-3m), bcc Eu (space group Im-3m, antiferromagnetic in revPBE+D3), Ge (space group Fd-3m) and trigonal Se (space group P3_121).", "Magnetism: undecided, since the lowest states are too close to rank with confidence. One has a net moment of 3.5 μB per formula unit, and the results here are for another, which is antiferromagnetic, with no net moment. Spins are opposed in all of the Eu–Eu pairs at 4.37 Å and in all at 4.81 Å. The spins form (001) layers 1.7 to 2.6 Å apart, two up and two down. The moments within atomic spheres, whose radii are about 0.4 of each atom's shortest bond and so grow with it, are Eu ±6.73 μB.", "This is the lowest state found from 13 collinear starts. On the structure relaxed from parallel spins, rougher runs with fewer k-points give the states these energies in meV per Eu, by the share of Eu–Eu pairs that are opposed: all at 4.37 Å, all at 4.81 Å, none at 5.57 Å and all at 11.76 Å, −1.1; none at 4.37 Å, all at 4.81 Å, all at 5.57 Å and all at 11.76 Å, −1.1; this order (all at 4.37 Å, all at 4.81 Å, none at 5.57 Å and none at 11.76 Å), −1.0; none at 4.37 Å, all at 4.81 Å, all at 5.57 Å and none at 11.76 Å, −1.0; parallel, 0. With the full k-points, and relaxed only where that promised a gain, this state lies 1.1 meV per Eu below parallel spins. Relaxing this order promised next to no gain, so its structure is the one to which the parallel start relaxed. The order that is lowest in the list has no final run to set against this one, so the pattern of the opposed spins is in doubt. The list leaves out further states, from −0.6 up.", "Band gap (revPBE+D3): 0.19 eV, direct, at a point near k = (0.16, 0, 0.29). The valence bands are as high at the zone-boundary point k = (0, 0, 0.5), to within 0.01 eV. Here k is in the reciprocal axes of the conventional cell."], "on_the_method": {"caveats": ["Relaxing this order promised next to no gain, so its structure is the one to which the parallel start relaxed. The order that is lowest in the list has no final run to set against this one, so the pattern of the opposed spins is in doubt."]}}, "run_times": {"this_calculation": ["The learned potential PET-OMat, first guess at the structure, which DFT may not use (36 atoms): 11 s on 4 vCPUs (Intel Xeon).", "revPBE+D3 single point, 23 runs (spin-polarised): from 14 s (36 atoms, 12 k-points, light settings) to 3.0 min (36 atoms, 64 k-points) on 16 vCPUs, summing to 19 min.", "revPBE+D3 relaxation, 2 runs (36 atoms, spin-polarised, 8 steps): 63 s (24 k-points) and 63 s (12 k-points) on 16 vCPUs (AMD EPYC).", "revPBE+D3 single point with band energies, 3 runs (36 atoms, 54 k-points, spin-polarised): from 1.9 min (bands at 10 k-points) to 5.0 min (bands at 71 k-points) on 16 vCPUs, summing to 11 min.", "s-dftd3, D3 dispersion energies at several volumes (36 atoms): 1 s on 4 vCPUs (Intel Xeon).", "Together these used 8.5 vCPU-hours."]}}